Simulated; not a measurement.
{"material": "amorphous SiO₂/largely crystalline HfO₂ with an oxide layer of 75% Sr and 25% B", "family": "dipole layers between amorphous silica and largely crystalline hafnia", "design": {"dopant": "B", "codopant": "Sr", "share": 75}, "added_cations_1e14_per_cm2": {"B": 1.81, "Sr": 5.44}, "method": "Learned potentials made this structure. NEP89 quenched the two films, and PET-MAD relaxed them, and then, with every mass set to 25 u, melted the middle of the stack at 5000 K, held it at 3200 K for 4.5 ps, cooled it to 1400 K in 9 ps and then to 100 K, and relaxed it. r²SCAN at 500 eV (PAW, Γ point, dipole correction) then relaxed it for up to 12 steps, towards 0.12 eV/Å. Atoms tagged 0 stayed where the potentials put them, and those tagged 2 moved as one body. The undoped stacks' and crystalline oxides' values were calculated beforehand in the DFT code, with the same PAW files. A threshold shift is the vacuum step of a blank, which is the same stack with a layer of HfO₂, less this stack's.", "check_against_measurements": "This method missed its check: for six elements, differences between mean shifts were 0.32 V off, where 0.25 was allowed and predicting no change gives 0.44. That supports a large change's direction, and not its size. The other quantities are unchecked. No measured shift was compared for B. Measured with Sr alone, in other stacks: the most negative of five caps of unknown dose (Kirsch et al., Applied Physics Letters, 2008), whose shifts were 0.25 to 0.6 V in size (Sivasubramani et al., VLSI Symposium 2007).", "limits": "There is no silicon channel, gate metal or fixed charge, and the layer was put at the interface by hand. The potentials have no explicit long-range electrostatics. PET-MAD's energies favour large dipoles more than r²SCAN's do, so it probably exaggerates differences between layers. The slab's free faces can set its gap. The melt's height is fixed by an assumed volume for each oxide, which the added thickness mostly repeats.", "note": "This is one small glass. Its step scatters from glass to glass by 0.6 to 1.2 V, depending on the layer, so only the mean of many is a prediction. A state's shares are as the DFT code divides it among the atoms, and another division would give other shares.", "zero_of_the_shifts": "The blank only adds HfO₂ to HfO₂, which should shift nothing, yet its vacuum step lies 0.26 ± 0.05 V from that of the stack with no layer, for an unknown cause. So the zero of these shifts is unsure by about that much, and those from the blank were mostly more negative than the measured ones.", "threshold_shift_of_all_cells_V": {"mean": -0.932, "standard_error": 0.089, "cells": 127, "mean_from_the_stack_with_no_layer": -0.661}, "r2SCAN": {"vacuum_step_hafnia_less_silica_eV": 0.43, "slab_gap_eV": 3.312, "highest_filled_state_shares": {"O": 0.95, "Si": 0.0, "Hf": 0.02, "Sr": 0.02, "B": 0.02}, "lowest_empty_state_shares": {"O": 0.64, "Si": 0.33, "Hf": 0.0, "Sr": 0.02, "B": 0.0}, "threshold_shift_V": -2.207, "largest_force_left_eV_per_angstrom": 0.062, "dopants": {"B": {"effective_coordination_number": 2.95, "oxygen_bond_angstrom": 1.373, "share_of_its_oxygens_on_Si": 0.33, "share_of_its_oxygens_on_Hf": 0.33}, "Sr": {"effective_coordination_number": 5.46, "oxygen_bond_angstrom": 2.537, "share_of_its_oxygens_on_Si": 0.56, "share_of_its_oxygens_on_Hf": 0.48}}, "Si_O_Si_bridges": 40, "oxygens_on_one_Si": 15, "O_O_bonds": 0}, "structure_from_the_learned_potentials": {"cell_angstrom": [10.5, 10.5, 30.0], "elements": "O O Si O Si Si Si O O O O Si O O O O O O O Si O Si O Si O Si Si O O Si O Si O O O O O Si O O Si O Si Si O O Si O O O O Si Si O O O Si O Si O O O O O O O O Si O Si Si O O O O O Hf O O Hf Hf Hf O O Hf O O O O O Hf O O Hf Hf Hf Hf O O O O O Hf O Hf O O O Hf O O O O O O O Hf Hf Hf Hf Hf O Hf Hf O O O O O O Hf O O Hf O O O Hf O O Hf O O O O Sr O Sr O Sr O O B B Sr O O Sr O O Sr", "tags": "10101110010010010110101010010010010000111011101000000100111001110110001011212111111121122221121212111121122121122222111111212111111121111221111111111111111111111", "positions_angstrom": [[3.572, 1.531, 10.344], [4.858, 1.587, 7.925], [5.001, 6.888, 9.777], [4.294, 5.002, 7.003], [7.299, 3.396, 12.419], [2.577, 1.159, 11.608], [3.672, 5.899, 16.746], [9.667, 4.363, 6.408], [8.791, 8.791, 8.551], [2.266, 2.4, 12.569], [9.619, 6.216, 8.071], [8.195, 3.984, 7.028], [4.316, 5.941, 10.907], [8.882, 0.385, 5.456], [7.023, 5.058, 6.672], [8.419, 3.151, 11.215], [2.601, 3.229, 6.192], [3.363, 10.451, 12.32], [0.226, 3.813, 10.051], [2.325, 1.642, 6.293], [1.273, 7.644, 14.75], [7.65, 1.052, 6.302], [9.724, 1.084, 12.66], [9.894, 7.629, 8.807], [7.932, 8.302, 11.944], [5.708, 5.776, 7.26], [1.197, 8.036, 6.532], [9.798, 7.053, 13.102], [0.794, 8.129, 8.129], [0.125, 5.529, 6.977], [5.788, 8.052, 10.55], [8.999, 10.402, 8.557], [2.305, 1.253, 7.896], [4.136, 4.674, 13.2], [0.942, 1.291, 5.55], [7.701, 0.554, 7.854], [5.988, 5.991, 8.848], [3.509, 1.893, 8.802], [5.748, 9.375, 12.848], [1.221, 0.662, 10.864], [5.157, 5.386, 12.268], [0.524, 9.231, 5.679], [6.336, 8.103, 12.082], [4.429, 10.115, 13.483], [9.3, 6.318, 19.713], [8.339, 3.732, 8.625], [0.493, 6.412, 14.075], [3.242, 3.494, 8.812], [4.696, 9.592, 7.368], [5.389, 7.23, 6.598], [7.774, 2.646, 6.249], [4.857, 0.524, 6.667], [4.173, 8.086, 7.276], [6.253, 4.365, 11.642], [3.883, 7.493, 8.77], [3.593, 0.827, 5.684], [9.221, 3.561, 9.939], [3.498, 7.51, 16.59], [9.485, 7.872, 11.777], [1.544, 5.079, 7.637], [6.196, 0.616, 5.769], [10.304, 9.247, 11.828], [8.011, 4.068, 13.659], [9.884, 7.177, 10.369], [0.556, 6.672, 5.911], [9.243, 0.481, 10.048], [1.181, 5.299, 13.161], [10.387, 0.167, 6.036], [2.803, 8.039, 6.415], [2.924, 4.26, 7.407], [10.226, 0.323, 11.383], [10.269, 0.291, 7.647], [5.15, 2.704, 21.213], [8.526, 0.955, 21.824], [6.114, 4.473, 22.72], [7.586, 10.032, 20.07], [1.839, 6.22, 23.697], [4.984, 6.193, 21.377], [1.984, 2.339, 18.044], [8.633, 4.336, 19.455], [5.013, 7.892, 18.503], [2.257, 9.036, 15.829], [6.676, 4.726, 19.187], [8.459, 7.976, 21.706], [9.524, 0.971, 23.474], [8.43, 4.581, 21.683], [2.81, 0.766, 16.077], [6.112, 0.973, 22.727], [8.31, 2.721, 23.821], [3.169, 7.971, 23.658], [7.002, 6.226, 22.102], [5.077, 2.233, 17.733], [7.998, 8.818, 17.584], [1.839, 9.717, 23.7], [4.13, 8.018, 21.783], [7.002, 2.722, 22.102], [1.798, 2.673, 19.992], [8.308, 6.215, 23.817], [3.476, 8.3, 19.834], [6.336, 7.218, 17.025], [9.128, 4.36, 17.53], [0.958, 7.907, 20.704], [9.526, 4.472, 23.462], [0.483, 10.128, 15.605], [4.987, 4.112, 18.495], [3.165, 0.969, 23.648], [0.088, 2.713, 22.758], [10.172, 5.61, 15.271], [7.002, 9.723, 22.105], [0.256, 3.971, 20.054], [2.431, 5.922, 21.728], [8.308, 9.717, 23.828], [0.087, 6.219, 22.761], [0.086, 9.717, 22.77], [6.112, 7.973, 22.729], [0.799, 4.466, 24.534], [4.1, 4.444, 21.834], [4.145, 0.96, 21.841], [3.68, 0.776, 17.911], [0.505, 4.685, 16.82], [0.859, 6.064, 20.195], [4.095, 5.986, 18.358], [9.524, 7.971, 23.47], [8.444, 8.198, 19.507], [3.167, 4.473, 23.646], [4.911, 4.789, 16.436], [3.245, 0.92, 19.916], [2.617, 9.769, 21.855], [7.943, 2.513, 20.04], [0.677, 1.007, 20.39], [1.616, 9.582, 19.966], [5.094, 9.745, 21.337], [0.799, 0.971, 24.544], [9.221, 0.807, 19.863], [5.017, 9.812, 17.814], [6.503, 7.581, 19.809], [1.144, 5.903, 18.287], [1.838, 2.718, 23.695], [0.798, 7.966, 24.542], [10.039, 9.473, 19.406], [0.734, 1.161, 16.829], [3.426, 4.01, 19.83], [1.964, 9.859, 17.945], [2.654, 2.696, 21.876], [0.616, 2.854, 15.78], [2.304, 4.481, 11.271], [2.44, 5.042, 16.142], [9.053, 9.692, 14.295], [5.959, 6.707, 12.828], [7.073, 0.673, 17.3], [7.336, 0.926, 14.878], [6.647, 1.969, 12.788], [6.429, 1.284, 13.976], [7.396, 8.003, 16.623], [7.497, 5.46, 15.584], [9.502, 1.262, 17.89], [5.049, 0.977, 14.16], [3.403, 3.059, 14.841], [7.894, 7.885, 15.383], [3.698, 9.185, 14.52], [10.331, 3.218, 13.519]]}, "structure_after_r2SCAN": {"cell_angstrom": [10.5, 10.5, 30.0], "elements": "O O Si O Si Si Si O O O O Si O O O O O O O Si O Si O Si O Si Si O O Si O Si O O O O O Si O O Si O Si Si O O Si O O O O Si Si O O O Si O Si O O O O O O O O Si O Si Si O O O O O Hf O O Hf Hf Hf O O Hf O O O O O Hf O O Hf Hf Hf Hf O O O O O Hf O Hf O O O Hf O O O O O O O Hf Hf Hf Hf Hf O Hf Hf O O O O O O Hf O O Hf O O O Hf O O Hf O O O O Sr O Sr O Sr O O B B Sr O O Sr O O Sr", "tags": "10101110010010010110101010010010010000111011101000000100111001110110001011212111111121122221121212111121122121122222111111212111111121111221111111111111111111111", "positions_angstrom": [[3.561, 1.51, 10.336], [4.858, 1.587, 7.925], [4.992, 6.881, 9.784], [4.294, 5.002, 7.003], [7.276, 3.422, 12.438], [2.573, 1.145, 11.613], [3.642, 5.849, 16.712], [9.667, 4.363, 6.408], [8.791, 8.791, 8.551], [2.244, 2.389, 12.558], [9.619, 6.216, 8.071], [8.195, 3.984, 7.028], [4.293, 5.933, 10.896], [8.882, 0.385, 5.456], [7.023, 5.058, 6.672], [8.387, 3.186, 11.218], [2.601, 3.229, 6.192], [3.371, 10.452, 12.333], [0.22, 3.79, 10.039], [2.325, 1.642, 6.293], [1.272, 7.616, 14.708], [7.65, 1.052, 6.302], [9.687, 1.079, 12.645], [9.894, 7.629, 8.807], [7.917, 8.276, 11.922], [5.708, 5.776, 7.26], [1.197, 8.036, 6.532], [9.777, 7.032, 13.103], [0.794, 8.129, 8.129], [0.125, 5.529, 6.977], [5.766, 8.056, 10.548], [8.999, 10.402, 8.557], [2.305, 1.253, 7.896], [4.088, 4.676, 13.192], [0.942, 1.291, 5.55], [7.701, 0.554, 7.854], [5.988, 5.991, 8.848], [3.509, 1.893, 8.802], [5.765, 9.405, 12.837], [1.221, 0.625, 10.875], [5.119, 5.399, 12.278], [0.524, 9.231, 5.679], [6.321, 8.112, 12.083], [4.434, 10.106, 13.5], [9.227, 6.201, 19.737], [8.339, 3.732, 8.625], [0.458, 6.383, 14.092], [3.242, 3.494, 8.812], [4.696, 9.592, 7.368], [5.389, 7.23, 6.598], [7.774, 2.646, 6.249], [4.857, 0.524, 6.667], [4.173, 8.086, 7.276], [6.237, 4.398, 11.662], [3.883, 7.493, 8.77], [3.593, 0.827, 5.684], [9.211, 3.556, 9.948], [3.457, 7.461, 16.567], [9.475, 7.858, 11.787], [1.544, 5.079, 7.637], [6.196, 0.616, 5.769], [10.288, 9.235, 11.833], [7.992, 4.084, 13.677], [9.882, 7.18, 10.366], [0.556, 6.672, 5.911], [9.249, 0.472, 10.043], [1.117, 5.249, 13.176], [10.387, 0.167, 6.036], [2.803, 8.039, 6.415], [2.924, 4.26, 7.407], [10.219, 0.308, 11.389], [10.269, 0.291, 7.647], [5.107, 2.581, 21.204], [8.477, 0.842, 21.809], [6.066, 4.351, 22.704], [7.561, 9.922, 20.056], [1.791, 6.097, 23.681], [4.939, 6.076, 21.355], [1.955, 2.241, 18.038], [8.594, 4.216, 19.45], [4.965, 7.835, 18.487], [2.243, 9.011, 15.813], [6.631, 4.612, 19.167], [8.406, 7.867, 21.682], [9.476, 0.849, 23.458], [8.374, 4.453, 21.664], [2.782, 0.704, 16.047], [6.064, 0.85, 22.711], [8.262, 2.598, 23.805], [3.12, 7.849, 23.642], [6.954, 6.103, 22.086], [5.026, 2.182, 17.692], [7.968, 8.747, 17.554], [1.791, 9.594, 23.684], [4.087, 7.899, 21.776], [6.954, 2.6, 22.086], [1.767, 2.564, 19.995], [8.26, 6.093, 23.801], [3.43, 8.194, 19.817], [6.278, 7.18, 16.981], [9.074, 4.305, 17.512], [0.916, 7.803, 20.711], [9.478, 4.349, 23.446], [0.455, 10.089, 15.582], [4.93, 4.049, 18.476], [3.116, 0.847, 23.632], [0.039, 2.591, 22.742], [10.146, 5.604, 15.301], [6.954, 9.601, 22.089], [0.208, 3.85, 20.036], [2.386, 5.801, 21.718], [8.26, 9.595, 23.811], [0.038, 6.096, 22.745], [0.038, 9.595, 22.754], [6.064, 7.851, 22.712], [0.751, 4.344, 24.518], [4.061, 4.327, 21.832], [4.104, 0.838, 21.835], [3.642, 0.722, 17.897], [0.462, 4.646, 16.848], [0.793, 5.962, 20.232], [4.06, 5.918, 18.322], [9.476, 7.849, 23.454], [8.4, 8.094, 19.489], [3.118, 4.351, 23.63], [4.871, 4.735, 16.385], [3.215, 0.817, 19.899], [2.576, 9.65, 21.839], [7.902, 2.392, 20.019], [0.652, 0.895, 20.394], [1.584, 9.469, 19.951], [5.052, 9.626, 21.32], [0.751, 0.849, 24.528], [9.203, 0.69, 19.87], [4.98, 9.76, 17.814], [6.45, 7.502, 19.776], [1.086, 5.839, 18.316], [1.79, 2.596, 23.679], [0.75, 7.843, 24.526], [10.01, 9.362, 19.385], [0.686, 1.101, 16.835], [3.39, 3.911, 19.813], [1.933, 9.792, 17.909], [2.618, 2.583, 21.865], [0.576, 2.81, 15.804], [2.27, 4.485, 11.316], [2.391, 4.994, 16.143], [9.004, 9.673, 14.316], [5.898, 6.733, 12.824], [7.032, 0.621, 17.346], [7.329, 0.944, 14.891], [6.617, 2.002, 12.809], [6.418, 1.299, 13.993], [7.342, 7.966, 16.584], [7.471, 5.405, 15.655], [9.467, 1.192, 17.895], [5.042, 0.972, 14.176], [3.368, 3.027, 14.873], [7.826, 7.853, 15.333], [3.711, 9.141, 14.507], [10.288, 3.182, 13.573]]}, "run_times": ["melt and quench of 2 cells with the learned potential PET-MAD, 64 runs (161 atoms): 2,542 to 6,473 s each on 4 vCPUs (AMD EPYC, Intel Xeon).", "r²SCAN relaxation, 127 runs (161 atoms): 115 to 875 s each on 16 vCPUs (AMD EPYC, Intel Xeon).", "HSE06 single point, 4 runs (161 atoms): 391 to 465 s each on 16 vCPUs (AMD EPYC)."]}